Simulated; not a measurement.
{"formula": "Cs3Pb2MgF9", "space_group": "P-3m1", "property": "relaxed structure and formation energy", "method": {"name": "r²SCAN", "program": "dft", "known_error": "On oxides and halides in our tests, it missed measured formation enthalpies by 0.07 eV per atom and volumes by 1% on average. Its competing phases and elements may have used any of our builds. Put on one zero, their energies agreed within 0.13 meV per atom in nine of ten, but about one magnetic run in fifty ended in another state."}, "notes": ["A learned potential took the relaxation's first steps, and DFT finished it. No distortion of lower symmetry was looked for, except any that an order of spins or orbitals brings, so the crystal may be unstable against one.", "The values with spin–orbit coupling rest on a further run, with no atom moved. All the others leave it out. In our tests on four compounds of Pb, formation energies lay 0.12 eV per atom below measured enthalpies on average without the coupling, and 0.03 below with it.", "The hull is built from a list of measured and predicted phases of these elements, in the same method. Most of those were relaxed by a learned potential and then loosely by DFT, which in a few left the potential's cell as it was.", "Without spin–orbit coupling, which lowers free atoms of Tl, Pb, Bi and Po, the cohesive energy is too high.", "A label such as Cs1 counts that element's sites, in the structure's order.", "The formation energy is relative to bcc Cs, fcc Pb, hcp Mg and F₂ molecules.", "Our list of phases has no other structure of this formula, so none was compared.", "Without spin–orbit coupling, the gap in r²SCAN of a halide of Tl or Pb is typically about 10% too narrow.", "With spin–orbit coupling a gap in r²SCAN is usually too narrow, so it needn't be nearer the real one than the gap without."], "structure": {"cell": {"a": 6.476, "c": 7.934}, "sites": [["Cs", "1a", 0, 0, 0], ["Cs", "2d", "1/3", "2/3", 0.3345], ["Pb", "2d", "1/3", "2/3", 0.8095], ["Mg", "1b", 0, 0, 0.5], ["F", "3e", 0.5, 0, 0], ["F", "6i", 0.1467, 0.8533, 0.6467]], "relaxed_in": "r²SCAN", "before_relaxation": {"source": "a calculated one from the Alexandria database", "space_group": "P-3m1", "cell": {"a": 6.568, "c": 8.058}, "sites": [["Cs", "1a", 0, 0, 0], ["Cs", "2d", "1/3", "2/3", 0.3352], ["Pb", "2d", "1/3", "2/3", 0.8111], ["Mg", "1b", 0, 0, 0.5], ["F", "3e", 0.5, 0, 0], ["F", "6i", 0.1479, 0.8521, 0.6467]]}}, "values": {"formation_energy_eV_per_atom": -2.978, "energy_above_hull_meV_per_atom": 3, "cohesive_energy_eV_per_atom": 4.13, "band_gap_eV": 4.72, "gap_is_direct": false, "least_direct_gap_eV": 5.06, "density_g_per_cm3": 5.81, "volume_Å3_per_atom": 19.21, "magnetic_order": "none", "formation_energy_with_spin_orbit_eV_per_atom": -2.93, "band_gap_with_spin_orbit_eV": 3.74, "least_direct_gap_with_spin_orbit_eV": 4.03, "dimensions_of_bonding": 3, "is_polar": false, "nearest_neighbours_Å": {"Mg–F": 2.02, "Pb–F": 2.4, "Cs–F": 3.24}, "neighbours": {"Cs1": "12 F (6 at 3.24 and 6 at 3.25 Å) [CsF₁₂ cuboctahedron]", "Cs2": "12 F (3 at 3.24 and 9 at 3.25 Å) [CsF₁₂ cuboctahedron]", "Pb": "6 F (3 at 2.40 and 3 at 2.46 Å) [PbF₆ octahedron, angles 85 to 95°]", "Mg": "6 F at 2.02 Å [MgF₆ octahedron]", "F1": "2 Pb at 2.40 Å (180° apart) and 4 Cs (2 at 3.24 and 2 at 3.25 Å)", "F2": "1 Mg at 2.02 Å, 1 Pb at 2.46 Å and 4 Cs (1 at 3.24 and 3 at 3.25 Å)"}, "shortest_distances_of_other_pairs_Å": {"Cs–Pb": 3.77, "Cs–Mg": 3.96}, "lowest_mixture_of_other_formulas": [{"formula": "Cs2PbMgF6", "space_group": "Fm-3m", "share_of_atoms": 0.667, "formation_energy_eV_per_atom": -3.118, "structure_is_from": "our own calculations"}, {"formula": "CsPbF3", "space_group": "Pnma", "share_of_atoms": 0.333, "formation_energy_eV_per_atom": -2.709, "structure_is_by_analogy": true}], "energy_above_that_mixture_meV_per_atom": 3}, "notes_on_the_results": {"notes": ["Through its 6 F, Pb shares corners with 3 Pb (Pb–F–Pb 180°) and 3 Mg. Through its 6 F, Mg shares corners with 6 Pb. That count leaves out Cs.", "The CsPbF₃ in the mixture lies 12 meV per atom below a measured form, which is in space group Pm-3m (COD 1525673).", "The relaxed crystal is itself among the listed phases, one from Alexandria.", "No moments survive from a start with parallel spins.", "The band gap is indirect, from Γ to A. The least direct gap lies at A."]}, "run_times": {"relaxation_and_ground_state": ["The learned potential PET-MAD, first guess at the structure, which DFT may not use (15 atoms): 15 s on 4 vCPUs (AMD EPYC).", "r²SCAN single point, 3 runs (15 atoms): from 11 s (18 k-points) to 23 s (144 k-points) on 4 vCPUs (Intel Xeon), summing to 51 s.", "r²SCAN relaxation (15 atoms, 36 k-points, 4 steps): 16 s on 4 vCPUs (Intel Xeon).", "r²SCAN single point with band energies (15 atoms, 36 k-points, bands at 64 k-points): 8 s on 16 vCPUs (Intel Xeon).", "r²SCAN single point with band energies, 2 runs (15 atoms, 36 k-points): 15 s (bands at 18 k-points) and 26 s (bands at 38 k-points) on 4 vCPUs (Intel Xeon).", "r²SCAN+SOC single point with band energies, 2 runs (15 atoms, 18 k-points): 12 s (bands at 10 k-points) and 14 s (with a search for the band edges over many further k-points) on 16 vCPUs (Intel Xeon).", "Together these used 17 vCPU-minutes."]}}